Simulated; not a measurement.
{"formula": "KBaB5O9", "space_group": "P2_1/c", "property": "orbital make-up of the electronic states", "method": {"name": "r²SCAN, with Löwdin's projections of the states", "program": "our DFT code", "known_error": "In our tests on 61 crystals, our DFT code and VASP agreed within 0.05 eV on a centre and 1 point on a share nine times in ten, but another choice of orbitals often changes a share by 10 to 60% of itself, and typically moves a centre by 0.1 eV, or by 0.3 for an early metal's d and 0.7 for a metal's p."}, "notes": ["Our DFT code projects the states on free atoms' orbitals, made orthogonal by Löwdin's method, and our own script averages over energy, so counts and shares are approximate.", "A shell's centre is the mean energy of the middle 80% of its filled states, over all its element's atoms, and its marks are the means around their 10% and 90% points. Its count includes its share of the bonds, so a formally empty shell has one too.", "What a shell has below the lowest energy that is counted, as in the 2s bands of N, O and F, is left out, so its count can be short.", "Energies are from the valence-band top, and states are counted down to −12 eV, or −17 for K 3p and Ba 5p. A shell may have gaps between its marks, so its centre is a mean and needn't be a level. Weight in a distant band can pull a mark far out, and the centre too.", "The shares of the highest filled and the lowest empty state are means over any states that are degenerate with them. Those within 0.3 eV can differ, since a flatter band nearby can outweigh that state.", "The empty d shell of Ba is projected on for the shares, and not for the counts.", "The d shell of Ba is wide enough to take in part of the neighbours' states, so its weight in the filled states can be too high.", "These states are calculated without spin–orbit coupling, which would split Ba 5p.", "The remaining notes are on the crystal's structure and ground state.", "The gap in r²SCAN is typically 20 to 30% too narrow, by our tests."], "caution": "Some of these results are doubtful; see the notes after them.", "structure": {"cell": {"a": 6.73, "b": 8.36, "c": 14.311, "beta": 92.75}, "sites": [["K", "4e", 0.0136, 0.1425, 0.4024], ["Ba", "4e", 0.4272, 0.5322, 0.7267], ["B", "4e", 0.0388, 0.2085, 0.6796], ["B", "4e", 0.104, 0.5191, 0.3085], ["B", "4e", 0.2956, 0.7276, 0.3977], ["B", "4e", 0.3417, 0.1919, 0.571], ["B", "4e", 0.433, 0.691, 0.0578], ["O", "4e", 0.0576, 0.1178, 0.2064], ["O", "4e", 0.1266, 0.1218, 0.7618], ["O", "4e", 0.1516, 0.1733, 0.5959], ["O", "4e", 0.1666, 0.6665, 0.8413], ["O", "4e", 0.2547, 0.5594, 0.3718], ["O", "4e", 0.2847, 0.7499, 0.4975], ["O", "4e", 0.3801, 0.1586, 0.4792], ["O", "4e", 0.4065, 0.6711, 0.1487], ["O", "4e", 0.4924, 0.2432, 0.6315]], "relaxed_in": "r²SCAN", "starting_structure": "a calculated one from the Materials Project"}, "values": {"filled_shells": {"K 3p": {"electrons_per_atom": 6.0, "centre_eV": -11.17, "lower_mark_eV": -11.3, "upper_mark_eV": -11.1}, "Ba 5p": {"electrons_per_atom": 5.9, "centre_eV": -10.13, "lower_mark_eV": -10.3, "upper_mark_eV": -8.5}, "B 2p": {"electrons_per_atom": 1.1, "centre_eV": -5.14, "lower_mark_eV": -7.8, "upper_mark_eV": -2.3}, "O 2p": {"electrons_per_atom": 5.0, "centre_eV": -3.0, "lower_mark_eV": -7.4, "upper_mark_eV": -0.6}}, "shares_within_0.3_eV_of_the_valence_band_top_percent": {"O 2p": 93, "Ba 5d": 2, "B 2p": 1, "the rest": 4}, "shares_within_0.3_eV_of_the_conduction_band_bottom_percent": {"Ba 5d": 19, "B 2p": 4, "O 2p": 3, "the rest": 73}, "shares_of_the_highest_filled_state_percent": {"O 2p": 94, "B 2p": 1, "Ba 5d": 1, "the rest": 4}, "shares_of_the_lowest_empty_state_percent": {"Ba 5d": 16, "B 2p": 3, "O 2p": 2, "the rest": 79}}, "ground_state": {"method": "r²SCAN", "program": "our DFT code", "energy_above_hull_meV_per_atom": 0, "magnetic_order": "none"}, "notes_on_the_results": {"notes": ["The highest energy at which K 3p holds most of the states is −11.11 eV, and the next band begins 0.80 eV above that. The highest energy at which Ba 5p holds most of the states is −9.96 eV, and the next band begins 0.75 eV above that.", "The rest of the states lies in shells that aren't named, such as most elements' outer s, or in no orbital, as between the atoms. At the conduction-band bottom it is so large that the named shells are a poor description. Most metals' empty p shells aren't projected on, so their neighbours' counts and shares take in part of that weight."]}, "run_times": {"this_property": ["Our DFT code, r²SCAN single point with density of states, 2 runs (64 atoms, 36 k-points, 252-point k-mesh for the density of states): 2.9 to 3.1 min each on 16 vCPUs (AMD EPYC).", "Of these, the runs added for the analysis of the shells (methods run: r²SCAN) used 49 vCPU-minutes.", "Of these, the runs added for the analysis of the band edges (methods run: r²SCAN) used 47 vCPU-minutes.", "A calculation may also rest on runs that weren't added for it."]}}